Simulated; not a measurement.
{"material": "amorphous SiO₂/largely crystalline HfO₂ with an oxide layer of 75% B and 25% Li", "family": "dipole layers between amorphous silica and largely crystalline hafnia", "design": {"dopant": "Li", "codopant": "B", "share": 75}, "added_cations_1e14_per_cm2": {"B": 5.44, "Li": 1.81}, "method": "Learned potentials made this structure. NEP89 quenched the two films, and PET-MAD relaxed them, and then, with every mass set to 25 u, melted the middle of the stack at 5000 K, held it at 3200 K for 4.5 ps, cooled it to 1400 K in 9 ps and then to 100 K, and relaxed it. r²SCAN at 500 eV (PAW, Γ point, dipole correction) then relaxed it for up to 12 steps, towards 0.12 eV/Å. Atoms tagged 0 stayed where the potentials put them, and those tagged 2 moved as one body. The undoped stacks' and crystalline oxides' values were calculated beforehand in the DFT code, with the same PAW files. A threshold shift is the vacuum step of a blank, which is the same stack with a layer of HfO₂, less this stack's.", "check_against_measurements": "This method missed its check: for six elements, differences between mean shifts were 0.32 V off, where 0.25 was allowed and predicting no change gives 0.44. That supports a large change's direction, and not its size. The other quantities are unchecked. No measured shift was compared for B. No measured shift was compared for Li.", "limits": "There is no silicon channel, gate metal or fixed charge, and the layer was put at the interface by hand. The potentials have no explicit long-range electrostatics. PET-MAD's energies favour large dipoles more than r²SCAN's do, so it probably exaggerates differences between layers. The slab's free faces can set its gap. The melt's height is fixed by an assumed volume for each oxide, which the added thickness mostly repeats.", "note": "This is one small glass. Its step scatters from glass to glass by 0.6 to 1.2 V, depending on the layer, so only the mean of many is a prediction. A state's shares are as the DFT code divides it among the atoms, and another division would give other shares.", "zero_of_the_shifts": "The blank only adds HfO₂ to HfO₂, which should shift nothing, yet its vacuum step lies 0.26 ± 0.05 V from that of the stack with no layer, for an unknown cause. So the zero of these shifts is unsure by about that much, and those from the blank were mostly more negative than the measured ones.", "threshold_shift_of_all_cells_V": {"mean": -0.619, "standard_error": 0.096, "cells": 128, "mean_from_the_stack_with_no_layer": -0.355}, "r2SCAN": {"vacuum_step_hafnia_less_silica_eV": -2.109, "slab_gap_eV": 3.368, "highest_filled_state_shares": {"O": 0.94, "Si": 0.03, "Hf": 0.0, "Li": 0.02, "B": 0.01}, "lowest_empty_state_shares": {"O": 0.39, "Si": 0.0, "Hf": 0.61, "Li": 0.0, "B": 0.0}, "threshold_shift_V": 0.525, "largest_force_left_eV_per_angstrom": 0.288, "dopants": {"B": {"effective_coordination_number": 2.96, "oxygen_bond_angstrom": 1.369, "share_of_its_oxygens_on_Si": 0.29, "share_of_its_oxygens_on_Hf": 0.71}, "Li": {"effective_coordination_number": 3.36, "oxygen_bond_angstrom": 1.983, "share_of_its_oxygens_on_Si": 0.5, "share_of_its_oxygens_on_Hf": 0.67}}, "Si_O_Si_bridges": 43, "oxygens_on_one_Si": 10, "O_O_bonds": 0}, "structure_from_the_learned_potentials": {"cell_angstrom": [10.5, 10.5, 28.0], "elements": "O O Si O O O O Si O O O Si O O O Si O Si Si O O O O O O O Si O Si Si O O O Si O O Si O Si O Si O O O O Si O O Si O Si O O O O Si O O Si O O Si Si O O Si Si O Si Si O O O Hf O Hf O Hf Hf Hf Hf Hf O O O O O Hf O O O O O O O Hf O Hf O Hf O Hf O O Hf O Hf O Hf O O O Hf O O O O Hf O O O O O Hf O Hf Hf O O O Hf O Hf O O O O Hf O Hf O O O O Li O B O O O B B O O B B Li O O O B O", "tags": "011101100111100111110100110110010101000001100110000011000111101100001101111222121222221211121211222122211122121111222122121211211211111122222121111111111111111111", "positions_angstrom": [[8.967, 6.445, 8.13], [10.055, 9.783, 13.082], [0.246, 3.324, 13.552], [4.833, 6.625, 9.816], [9.405, 0.626, 8.016], [7.89, 5.767, 12.249], [9.309, 4.881, 10.246], [9.169, 3.607, 6.261], [5.308, 5.463, 5.302], [6.665, 1.617, 15.365], [7.952, 8.259, 12.729], [7.28, 7.178, 11.778], [2.94, 8.251, 11.974], [7.286, 8.563, 7.894], [1.901, 3.538, 7.543], [9.423, 0.625, 12.458], [7.208, 0.182, 9.553], [2.065, 4.352, 8.941], [8.843, 0.027, 9.437], [2.778, 9.51, 9.62], [4.008, 9.13, 7.383], [3.674, 4.613, 8.97], [6.119, 5.39, 7.735], [0.86, 5.498, 8.804], [5.021, 9.812, 10.974], [7.88, 0.787, 13.044], [3.455, 10.267, 8.378], [3.496, 1.619, 18.59], [3.387, 9.495, 11.126], [6.698, 5.622, 6.183], [3.082, 10.198, 5.221], [9.436, 0.637, 10.815], [2.336, 0.606, 7.555], [7.074, 0.43, 14.401], [7.866, 4.524, 5.836], [10.328, 1.873, 12.984], [9.377, 0.523, 6.389], [7.292, 7.122, 5.828], [1.704, 3.716, 5.94], [3.676, 7.601, 5.087], [1.979, 0.696, 5.96], [2.729, 0.344, 11.839], [5.657, 6.89, 12.136], [3.804, 6.419, 7.267], [4.608, 0.813, 8.901], [2.671, 3.802, 11.861], [5.857, 1.801, 11.103], [8.884, 2.026, 5.937], [8.414, 7.812, 8.804], [9.402, 3.874, 7.846], [4.685, 5.792, 8.458], [0.396, 0.261, 5.812], [1.861, 3.68, 10.43], [1.755, 3.735, 13.181], [2.661, 4.949, 5.378], [9.754, 5.168, 8.751], [0.123, 4.007, 5.579], [7.911, 3.198, 11.68], [6.291, 3.169, 11.86], [5.926, 3.464, 13.422], [7.598, 7.379, 10.193], [7.172, 8.71, 6.26], [8.768, 4.556, 11.713], [5.752, 4.432, 10.963], [8.358, 9.813, 5.891], [4.127, 9.036, 5.766], [3.829, 6.07, 5.684], [2.122, 2.226, 5.384], [4.88, 5.769, 11.212], [5.716, 0.534, 10.117], [5.762, 9.239, 5.594], [9.404, 8.976, 9.306], [4.014, 4.132, 19.276], [2.176, 10.493, 18.354], [2.822, 6.385, 15.815], [3.946, 9.399, 21.378], [0.444, 5.518, 22.858], [2.193, 1.562, 22.481], [2.165, 8.383, 15.726], [7.441, 4.155, 21.388], [5.66, 5.058, 18.457], [2.194, 6.815, 22.486], [9.184, 5.565, 20.906], [7.446, 7.963, 22.913], [9.182, 0.314, 20.895], [0.444, 7.961, 22.908], [2.077, 5.505, 17.904], [0.444, 4.152, 21.383], [0.205, 9.839, 19.223], [8.272, 3.869, 15.201], [7.596, 1.785, 19.209], [5.697, 8.285, 21.097], [5.665, 0.012, 17.766], [2.193, 5.564, 20.902], [9.56, 8.855, 16.645], [9.485, 1.246, 19.0], [7.441, 2.71, 22.91], [7.443, 9.401, 21.378], [9.19, 3.039, 21.094], [9.391, 8.238, 18.611], [9.193, 8.285, 21.094], [0.443, 9.4, 21.379], [7.438, 0.268, 22.852], [0.519, 4.063, 19.363], [5.671, 8.677, 18.473], [1.911, 8.281, 17.757], [9.189, 1.564, 22.48], [5.692, 3.038, 21.096], [2.273, 3.322, 18.367], [5.695, 5.567, 20.904], [3.609, 2.515, 12.138], [3.767, 9.248, 19.282], [9.145, 8.285, 14.343], [5.842, 9.898, 14.218], [3.945, 0.265, 22.851], [2.195, 3.035, 21.091], [0.444, 2.708, 22.903], [9.357, 5.149, 18.761], [5.691, 0.315, 20.892], [3.944, 7.96, 22.908], [7.43, 4.54, 19.284], [2.194, 8.285, 21.094], [5.739, 3.225, 17.413], [5.695, 6.814, 22.491], [2.14, 10.311, 16.438], [6.394, 3.572, 15.369], [5.692, 1.561, 22.481], [4.036, 0.819, 13.76], [2.88, 3.959, 16.502], [0.436, 0.267, 22.851], [5.657, 1.659, 18.725], [9.505, 3.885, 17.224], [2.452, 7.024, 19.115], [0.222, 6.889, 19.227], [0.631, 7.96, 14.552], [0.919, 1.712, 18.419], [7.44, 5.518, 22.868], [9.192, 6.815, 22.49], [3.94, 2.707, 22.91], [3.944, 4.152, 21.385], [2.191, 0.312, 20.898], [9.936, 4.476, 12.788], [3.944, 5.517, 22.86], [7.543, 9.011, 19.273], [1.279, 8.911, 12.784], [0.08, 3.411, 15.165], [3.444, 1.232, 12.595], [8.421, 6.67, 17.97], [6.265, 5.541, 16.44], [7.854, 6.998, 15.242], [9.443, 3.72, 15.878], [8.921, 10.042, 16.429], [8.231, 10.007, 15.211], [6.278, 7.886, 16.8], [2.62, 5.308, 16.603], [4.479, 10.08, 14.2], [4.096, 7.589, 13.226], [3.493, 5.232, 11.878], [3.693, 9.018, 14.546], [4.527, 6.802, 18.678], [6.865, 6.82, 16.152], [8.95, 0.579, 17.242]]}, "structure_after_r2SCAN": {"cell_angstrom": [10.5, 10.5, 28.0], "elements": "O O Si O O O O Si O O O Si O O O Si O Si Si O O O O O O O Si O Si Si O O O Si O O Si O Si O Si O O O O Si O O Si O Si O O O O Si O O Si O O Si Si O O Si Si O Si Si O O O Hf O Hf O Hf Hf Hf Hf Hf O O O O O Hf O O O O O O O Hf O Hf O Hf O Hf O O Hf O Hf O Hf O O O Hf O O O O Hf O O O O O Hf O Hf Hf O O O Hf O Hf O O O O Hf O Hf O O O O Li O B O O O B B O O B B Li O O O B O", "tags": "011101100111100111110100110110010101000001100110000011000111101100001101111222121222221211121211222122211122121111222122121211211211111122222121111111111111111111", "positions_angstrom": [[8.967, 6.445, 8.13], [10.264, 9.82, 12.909], [0.355, 3.343, 13.497], [4.831, 6.685, 9.777], [9.405, 0.626, 8.016], [7.923, 5.788, 12.237], [9.404, 4.937, 10.278], [9.169, 3.607, 6.261], [5.308, 5.463, 5.302], [6.86, 1.679, 15.18], [8.123, 8.326, 12.563], [7.342, 7.206, 11.743], [3.058, 8.259, 11.959], [7.286, 8.563, 7.894], [1.901, 3.538, 7.543], [9.646, 0.684, 12.318], [7.259, 0.221, 9.562], [2.066, 4.367, 8.933], [8.878, 0.032, 9.42], [2.818, 9.5, 9.634], [4.008, 9.13, 7.383], [3.676, 4.621, 8.969], [6.119, 5.39, 7.735], [0.86, 5.498, 8.804], [5.129, 9.786, 10.926], [8.127, 0.902, 12.909], [3.455, 10.267, 8.378], [3.932, 1.813, 18.13], [3.503, 9.504, 11.109], [6.698, 5.622, 6.183], [3.082, 10.198, 5.221], [9.596, 0.703, 10.698], [2.336, 0.606, 7.555], [7.293, 0.496, 14.223], [7.866, 4.524, 5.836], [10.598, 1.896, 12.844], [9.377, 0.523, 6.389], [7.292, 7.122, 5.828], [1.704, 3.716, 5.94], [3.676, 7.601, 5.087], [1.979, 0.696, 5.96], [2.918, 0.413, 11.766], [5.727, 6.935, 12.117], [3.804, 6.419, 7.267], [4.608, 0.813, 8.901], [2.718, 3.914, 11.842], [5.838, 1.831, 11.054], [8.884, 2.026, 5.937], [8.414, 7.812, 8.804], [9.402, 3.874, 7.846], [4.685, 5.792, 8.458], [0.396, 0.261, 5.812], [1.881, 3.736, 10.443], [1.794, 3.962, 13.162], [2.661, 4.949, 5.378], [9.754, 5.168, 8.751], [0.123, 4.007, 5.579], [7.939, 3.227, 11.508], [6.329, 3.22, 11.724], [6.037, 3.536, 13.29], [7.584, 7.342, 10.149], [7.172, 8.71, 6.26], [8.789, 4.572, 11.699], [5.778, 4.495, 10.858], [8.358, 9.813, 5.891], [4.127, 9.036, 5.766], [3.829, 6.07, 5.684], [2.122, 2.226, 5.384], [4.942, 5.848, 11.169], [5.75, 0.543, 10.079], [5.762, 9.239, 5.594], [9.401, 8.969, 9.328], [4.234, 4.449, 18.87], [2.587, 10.606, 18.023], [3.329, 6.541, 15.189], [4.397, 9.592, 20.961], [0.895, 5.711, 22.441], [2.644, 1.756, 22.065], [2.392, 8.542, 15.435], [7.892, 4.348, 20.971], [6.011, 5.228, 18.138], [2.645, 7.008, 22.069], [9.635, 5.759, 20.49], [7.897, 8.156, 22.496], [9.633, 0.508, 20.478], [0.895, 8.154, 22.492], [2.298, 5.566, 17.107], [0.894, 4.345, 20.967], [0.684, 9.923, 18.818], [8.442, 3.85, 15.309], [7.955, 1.961, 18.929], [6.148, 8.478, 20.681], [6.225, 0.081, 17.345], [2.644, 5.758, 20.486], [9.988, 9.04, 16.295], [9.842, 1.627, 18.507], [7.892, 2.903, 22.494], [7.894, 9.594, 20.962], [9.641, 3.232, 20.678], [9.856, 8.394, 18.256], [9.644, 8.478, 20.678], [0.894, 9.593, 20.963], [7.889, 0.461, 22.436], [1.074, 4.322, 18.937], [6.073, 8.793, 18.154], [2.511, 8.384, 17.468], [9.64, 1.758, 22.064], [6.143, 3.232, 20.68], [2.729, 3.431, 17.812], [6.146, 5.76, 20.488], [3.634, 2.634, 12.16], [4.33, 9.673, 18.899], [9.402, 8.321, 14.119], [6.087, 9.969, 13.973], [4.396, 0.458, 22.434], [2.646, 3.229, 20.675], [0.895, 2.902, 22.487], [9.799, 5.26, 18.401], [6.142, 0.509, 20.476], [4.395, 8.153, 22.492], [7.854, 4.823, 18.891], [2.645, 8.479, 20.677], [6.089, 3.343, 17.274], [6.146, 7.007, 22.074], [2.316, 10.448, 16.108], [6.516, 3.615, 15.213], [6.142, 1.754, 22.064], [4.266, 0.918, 13.656], [3.67, 4.156, 15.984], [0.886, 0.461, 22.434], [6.057, 1.638, 18.411], [9.742, 3.473, 17.279], [2.728, 6.792, 18.598], [0.7, 7.047, 18.924], [0.878, 7.927, 14.288], [1.385, 1.882, 18.06], [7.891, 5.712, 22.452], [9.643, 7.009, 22.074], [4.391, 2.901, 22.494], [4.395, 4.345, 20.968], [2.642, 0.506, 20.482], [9.87, 4.421, 12.859], [4.394, 5.711, 22.443], [7.992, 9.055, 18.88], [1.33, 8.731, 12.502], [0.232, 3.282, 15.129], [3.586, 1.318, 12.535], [9.213, 6.735, 17.378], [6.511, 5.621, 16.14], [8.143, 6.977, 14.923], [9.606, 3.511, 15.883], [9.257, 10.179, 16.106], [8.422, 10.032, 15.011], [6.731, 7.902, 16.575], [3.152, 5.441, 15.938], [4.734, 10.169, 14.014], [4.069, 7.372, 13.307], [3.564, 5.322, 11.854], [3.97, 9.109, 14.38], [4.858, 6.978, 18.343], [7.175, 6.845, 15.835], [9.332, 0.754, 16.867]]}, "run_times": ["melt and quench of 2 cells with the learned potential PET-MAD, 64 runs (162 atoms): 2,270 to 5,914 s each on 4 vCPUs (AMD EPYC, Intel Xeon).", "r²SCAN relaxation, 128 runs (162 atoms): 100 to 643 s each on 16 vCPUs (AMD EPYC, Intel Xeon).", "HSE06 single point, 4 runs (162 atoms): 391 to 588 s each on 16 vCPUs (AMD EPYC)."]}